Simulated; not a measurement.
{"formula": "ScMn2B2", "space_group": "I4/mmm", "property": "orbital make-up of the electronic states", "method": {"name": "r²SCAN, with Löwdin's projections of the states", "program": "our DFT code", "known_error": "In our tests on 61 crystals, our DFT code and VASP agreed within 0.05 eV on a centre and 1 point on a share nine times in ten, but another choice of orbitals often changes a share by 10 to 60% of itself, and typically moves a centre by 0.1 eV, or by 0.3 for an early metal's d and 0.7 for a metal's p."}, "notes": ["Our DFT code projects the states on free atoms' orbitals, made orthogonal by Löwdin's method, and our own script averages over energy, so counts and shares are approximate.", "A shell's centre is the mean energy of the middle 80% of its filled states, over all its element's atoms, and its marks are the means around their 10% and 90% points. Its count includes its share of the bonds, so a formally empty shell has one too.", "Energies are from the Fermi level, and states are counted down to −12 eV, or −17 for Sc 3d and B 2p. A shell may have gaps between its marks, so its centre is a mean and needn't be a level. Weight in a distant band can pull a mark far out, and the centre too.", "Densities of states are of both spins, and are converged to about 5%, except beside narrow peaks and in dips. Those at the Fermi level are averaged over about 0.1 eV, so beside a steep edge they take in its tail.", "The rest of the states lies in shells that aren't named, such as most elements' outer s, or in no orbital, as between the atoms. Most metals' empty p shells aren't projected on, so their neighbours' counts and shares take in part of that weight.", "The d shell of Sc is wide enough to take in part of the neighbours' states, so its weight in the filled states and at the Fermi level can be too high.", "The remaining notes are on the crystal's structure and ground state.", "r²SCAN can give a metal moments that are too large, or that the real one lacks, and can choose the wrong order."], "structure": {"cell": {"a": 3.448, "c": 9.24}, "sites": [["Sc", "2a", 0, 0, 0], ["Mn", "4d", 0, 0.5, 0.25], ["B", "4e", 0, 0, 0.4034]], "relaxed_in": "r²SCAN", "starting_structure": "a calculated one, made by putting other elements into a structure from the Materials Project or the Crystallography Open Database and relaxing it with the learned potential PET-OMat"}, "values": {"filled_shells": {"Sc 3d": {"electrons_per_atom": 1.9, "centre_eV": -2.63, "lower_mark_eV": -7.1, "upper_mark_eV": -0.7}, "Mn 3d": {"electrons_per_atom": 5.7, "centre_eV": -2.73, "lower_mark_eV": -4.7, "upper_mark_eV": -0.8}, "B 2p": {"electrons_per_atom": 2.8, "centre_eV": -3.3, "lower_mark_eV": -6.4, "upper_mark_eV": -1.0}}, "states_at_the_fermi_level_per_eV_per_atom": 0.39, "mean_states_per_eV_per_atom_in_ranges_from_the_fermi_level": {"−1.5 to 0 eV": 0.57, "−0.3 to 0 eV": 0.38, "0 to 0.3 eV": 0.34, "0 to 1.5 eV": 0.59}, "shares_at_the_fermi_level_percent": {"Mn 3d": 61, "B 2p": 17, "Sc 3d": 14, "the rest": 8}, "states_at_the_fermi_level_per_eV_per_atom_of_its_element": {"Sc 3d": 0.28, "Mn 3d": 0.59, "B 2p": 0.17}}, "ground_state": {"method": "r²SCAN", "program": "our DFT code", "energy_above_hull_meV_per_atom": 53, "magnetic_order": "antiferromagnetic"}, "notes_on_the_results": {"notes": ["Within 1.5 eV of the Fermi level the density of states, per eV and atom and averaged over about 0.1 eV, is highest (1.59) at +0.80 eV. It stays above half of that from +0.68 to +0.97 eV. Within 1.5 eV of the Fermi level it is lowest (0.20) at +0.45 eV."]}, "run_times": {"this_property": ["Our DFT code, r²SCAN single point with density of states (5 atoms, 11×11×11 k-mesh, 20×20×20 k-mesh for the density of states, spin-polarised): 28 s on 16 vCPUs (AMD EPYC)."]}}